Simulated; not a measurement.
{"formula": "Y3SbO7", "space_group": "Cmcm", "property": "lattice thermal conductivity", "of": {"temperature_K": 600}, "method": {"name": "the phonons' Boltzmann equation with three-phonon, four-phonon and isotope scattering, and wave-like tunnelling between branches, on forces from r²SCAN", "program": "The DFT code, phono3py 4.13 and FourPhonon 1.3, with our own scripts for the force constants", "known_error": "In our tests near 300 K, some in PBEsol, crystals that were too anharmonic for this method or had imaginary modes came out at 0.3 to 4 times the measured value."}, "notes": ["The crystal is taken as perfectly ordered, and any mixing of its elements on one kind of site, as in a solid solution, would usually lower the conductivity, and greatly if their masses differ widely.", "An element's sites are numbered in the order in which the structure lists them.", "Wavevectors q are in the reciprocal axes of the conventional cell. After ≡ comes the shortest equivalent one.", "The values leave out spin–orbit coupling.", "The remaining notes are on the crystal's structure and ground state.", "The gap in r²SCAN is typically 20 to 30% too narrow, by our tests."], "caution": "Some of these results are doubtful; see the notes after them.", "values": {"conductivity_W_per_m_K": null}, "structure": {"cell": {"a": 7.422, "b": 10.495, "c": 7.462}, "sites": [["Y", "4a", 0, 0, 0], ["Y", "8g", 0.2343, 0.2656, 0.25], ["Sb", "4b", 0, 0.5, 0], ["O", "4c", 0, 0.1376, 0.25], ["O", "4c", 0, 0.4322, 0.25], ["O", "4c", 0, 0.8703, 0.25], ["O", "16h", 0.1959, 0.3755, 0.5299]], "relaxed_in": "r²SCAN", "starting_structure": "a calculated one from the Materials Project"}, "ground_state": {"method": "r²SCAN", "program": "dft", "energy_above_hull_meV_per_atom": 0, "magnetic_order": "none"}, "notes_on_the_results": {"notes": ["The conductivity isn't settled, since at 600 K the calculated widths of its phonons are on average 15.1% of their frequencies, counting none as over 100%, and we trust this perturbation theory only up to 8%. Without four-phonon scattering, whose calculated rates are unsure once they are so high, the mean width would be 9.9%. The fitted force constants give no imaginary phonon.", "The solution itself came to 1.57 W/(m K), as a mean over directions. That and the figures below may be far off, and count as no values. In our tests, crystals that were too anharmonic mostly came out at 0.4 to 0.9 times their measured conductivities, but CuI at 4 times. The force constants were fitted to the forces in 64 randomly displaced supercells, with Born charges found by perturbation theory with r²SCAN.", "By direction, the solution came to 1.40 W/(m K) along a, 1.30 along b and 2.00 along c.", "The heat capacity is 2.92 MJ/(m³ K). In displacements as large as classical thermal motion's, the cubic forces are 19% of the harmonic ones. The strongest bonds set that figure, which says little of a loosely held atom. Over all the modes, most of which carry little heat, the phonons' widths are on average 15.1% of their frequencies, and would be 9.9% without four-phonon scattering. Four-phonon collisions make 26% of the scattering of those that carry the heat.", "Half of the heat is carried by phonons below 86 cm⁻¹, and nine tenths below 524, in a spectrum that reaches 797. Half is carried by free paths of over 2.7 nm, in modes that hold 0.55% of the heat capacity. Half is carried by phonons that are faster than 3.5 km/s, and half by those that live longer than 0.70 ps. These medians follow whichever modes still carry the heat, so more scattering can raise them.", "By frequency, in steps of 100 cm⁻¹ from zero, the shares of the heat are 55, 15, 8, 6, 4, 3 and 6%, with 2% above 700. By branch, counted from the lowest at each wavevector, the first 6 carry 5, 17, 5, 2, 27 and 1%, and the other 60 together 42%.", "These are the 8 modes with the largest shares of the heat on this mesh of 250 wavevectors, each with its number of equivalent wavevectors, its frequency, speed and lifetime, and their joint share: branch 5 at q = (0, 0, 1/5), ×2, 65 cm⁻¹, 7.1 km/s, 8.3 ps, 12.2%; branch 5 at q = (0, 1/5, 1/5), ×4, 80 cm⁻¹, 7.0 km/s, 4.0 ps, 9.0%; branch 2 at q = (1/5, 0, 0), ×2, 37 cm⁻¹, 3.9 km/s, 10 ps, 4.6%; branch 2 at q = (1/5, 1/5, 0), ×4, 45 cm⁻¹, 3.8 km/s, 6.2 ps, 4.2%; branch 2 at q = (0, 0, 1/5), ×2, 38 cm⁻¹, 4.2 km/s, 5.3 ps, 2.8%; branch 2 at q = (1/5, 1/5, 1/5), ×8, 55 cm⁻¹, 3.5 km/s, 2.2 ps, 2.3%; branch 5 at q = (1/5, 0, 1/5), ×4, 89 cm⁻¹, 6.2 km/s, 1.1 ps, 2.1%; branch 1 at q = (1/5, 0, 0), ×2, 35 cm⁻¹, 3.9 km/s, 3.5 ps, 1.6%. The modes nearest Γ also stand for the longer waves that the mesh misses, so their shares, and those of the lowest frequencies, depend on the mesh. The four-phonon rates are sampled at random, so the lifetime and share of a mode that is scattered mostly that way can be far off.", "It would be 47% higher without four-phonon scattering, the same with one isotope of each element, and the same by relaxation times. Tunnelling between modes gives 48% of it, or 0.76 W/(m K), which is left out of the shares of the heat above. Our own correction for the longest sound waves, which phono3py's mesh samples poorly, gives 10% of the conductivity. In grains of 100 nm, whose walls scatter every phonon, it is 1.46 W/(m K), or 93% as much. Of the heat in those grains, tunnelling aside, half is carried below 107 cm⁻¹ and nine tenths below 557, and the lowest three branches carry 26%. With the bulk crystal's tunnelling, the conductivity within such a grain is 1.32 W/(m K) along a, 1.26 along b and 1.78 along c. Tunnelling isn't calculated again for the mean values without four-phonon scattering, with one isotope of each element and in grains, but is held at 0.76 W/(m K).", "By the fitted force constants, the lowest optical mode at Γ is 51 cm⁻¹, moving the atoms mostly along a, with 91% of its kinetic energy on Y (83% on Y1); and the lowest mode of the waves that double the cell, at the zone-boundary point q = (1, 0, 0) ≡ (0, 1, 0), is 46 cm⁻¹, moving the atoms mostly along a, with 91% of its kinetic energy on Y (87% on Y1).", "At 600 K its phonons are strongly damped. Heat then also shifts their frequencies, which is left out, and can change the value by a third or more.", "A separate calculation of its harmonic spectrum, by frozen waves, found no imaginary mode at its own wavevectors.", "The remaining notes are on the crystal's structure and ground state.", "Learned potentials relaxed some other structures of this formula and put them higher, and DFT didn't calculate them, so one may still be lower."]}, "run_times": {"this_property": ["Drawing of randomly displaced supercells: 2 s on 4 vCPUs (AMD EPYC).", "r²SCAN single point, 26 runs: from 9 s (110 atoms, 4 k-points) to 37 s (88 atoms, 2×2×2 k-mesh) on 16 vCPUs, summing to 7.3 min.", "r²SCAN single point, 40 runs: from 11 s (66 atoms, 4 k-points) to 2.8 min (110 atoms, 4 k-points) on 4 vCPUs, summing to 25 min.", "r²SCAN single point, 2 runs (110 atoms, 2×2×2 k-mesh): 3 s each on one H100 GPU.", "r²SCAN DFPT permittivity and Born charges with their ground state (22 atoms, 36 k-points, further k-points of its own for the field's response): 16 s on 16 vCPUs (Intel Xeon).", "phono3py and FourPhonon, phonon Boltzmann transport with three-phonon scattering and randomly sampled four-phonon processes, after a fit of force constants to given forces (22 atoms, 250 three-phonon q-points): 5.4 min on 16 vCPUs (AMD EPYC).", "Together these used 5.2 vCPU-hours and 6 s of an H100."]}}